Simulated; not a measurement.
{"formula": "LiRuCl2F4", "space_group": "P-42_1m", "property": "refractive index and optical absorption", "method": {"name": "r²SCAN+rVV10 by independent particles, moved to HSE06's gap, without excitons, local fields, phonons or spin–orbit coupling", "program": "dft", "known_error": "We have no test on magnets, and in our tests on 54 other crystals with direct gaps over 1.2 eV, it missed the refractive index measured below the gap by 3% on average."}, "notes": ["In a magnet one shift for all transitions is crude, and those within an ion's own shell, which colour many such crystals, are missing. Local fields would lower the index and the absorption most for light polarised perpendicular to its layers. In our tests on four layered semiconductors, that index less the one within the layers was 0.2 to 0.6 too high, so a large birefringence may be half the real one, and a small one many times too small or of the wrong sign.", "The onsets share the error of HSE06's gap. In our one test on a magnet of a 4d or 5d metal HSE06's gap was about 2 eV wider than the measured one, and in 44 magnetic insulators of 3d metals it missed by 0.7 eV on average.", "The remaining notes are on the crystal's structure and ground state.", "Without a U, the gap in r²SCAN+rVV10 of a compound with moments on an open d shell can be several times too narrow.", "r²SCAN+rVV10 can choose the wrong magnetic order, or give one to a crystal that really has none."], "caution": "Some of these results are doubtful; see the notes after them.", "values": {"refractive_index_at_long_wavelengths": 2.15, "electronic_permittivity": 4.62, "refractive_index_at_589_nm": 2.59, "refractive_index_at_589_nm_by_polarisation": {"across c": 2.67, "along c": 2.43}, "birefringence_at_long_wavelengths": 0.032, "birefringence_at_589_nm": 0.255, "abbe_number": null, "onset_of_direct_absorption_at_1_per_μm_eV": 2.21, "onset_above_band_gap_eV": 0.04, "onset_of_direct_absorption_at_10_per_μm_eV": 2.33, "direct_absorption_at_589_nm_per_μm": 0, "efficiency_of_an_ideal_solar_cell_0.5_μm_thick_by_direct_absorption_percent": 18.0}, "structure": {"cell": {"a": 4.833, "c": 10.116}, "sites": [["Li", "2c", 0, 0.5, 0.0811], ["Ru", "2c", 0, 0.5, 0.7795], ["Cl", "4e", 0.2315, 0.7315, 0.6272], ["F", "4e", 0.1896, 0.6896, 0.9234], ["F", "4e", 0.225, 0.725, 0.2051]], "relaxed_in": "r²SCAN+rVV10", "starting_structure": "a calculated one, made by putting other elements into a structure from the Materials Project or the Crystallography Open Database and relaxing it with the learned potential PET-OMat"}, "ground_state": {"method": "r²SCAN+rVV10", "program": "dft", "energy_above_hull_meV_per_atom": 1, "magnetic_order": "antiferromagnetic"}, "notes_on_the_results": {"notes": ["Every transition is moved up by 0.92 eV, which makes the least direct gap 2.21 eV, as in HSE06. The band gap in HSE06 is 2.17 eV, and without phonons nothing is absorbed between the two.", "The transition across r²SCAN+rVV10's least direct gap is weak: its Kane energy 2|p|²/m is 0.09 eV, as a mean over polarisations (0.13 across c and 0.00 along c). No transition at that point up to 3.0 eV higher has a mean Kane energy of 1 eV.", "Some polarisation reaches 1 per μm at 2.21 eV, and at 2.36 eV all of them do, a spread of 0.15 eV. By axis, it is first reached at 2.21 eV across c and 2.36 eV along c.", "Up to 9 eV, the mean ε₂, smoothed by 0.1 eV, has 6 peaks, of which the lowest in energy and the most prominent are 7.0 at 2.7 eV, 3.9 at 3.8 eV, 3.0 at 4.9 eV and 4.4 at 7.1 eV.", "The mean index rises by 0.8433 from 656 to 486 nm, for an Abbe number of 1.9, which doesn't count, since the crystal absorbs at or near those wavelengths.", "Sunlight (AM1.5G) offers 11.1 mA/cm² above the band gap of 2.17 eV, of which a film 500 nm thick on a mirror, with no reflection at its front, absorbs 10.4. With only the radiative loss of a perfect absorber with that gap, a film's efficiency would be 18.0%.", "The order of its spins splits polarisations that the given structure makes alike, so the spread of the onsets is unsure, and the birefringence may owe something to that order.", "The remaining notes are on the crystal's structure and ground state.", "The ground state leaves out spin–orbit coupling, which is strong on Ru, and can change or remove the moments, and with them the order and any gap."]}, "run_times": {"this_property": ["HSE06 single point with band energies (32 atoms, 18 k-points, bands at 8 k-points, spin-polarised): 67 s on 16 vCPUs (AMD EPYC).", "r²SCAN+rVV10 single point with independent-particle optics (32 atoms, 90 k-points, 45-point k-mesh for the optics, 241 bands, k·p interpolation between the k-points, spin-polarised): 72 s on 16 vCPUs (AMD EPYC).", "r²SCAN+rVV10 single point with independent-particle optics (32 atoms, 90 k-points, 1 k-point for the optics, 62 empty bands, spin-polarised): 35 s on 16 vCPUs (AMD EPYC).", "Together these used 46 vCPU-minutes."]}}